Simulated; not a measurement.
{"property": "XPS core-level shifts at a defect", "host": "β-Ga₂O₃", "formula": "Ga2O3", "space_group": "C2/m", "defect": "F on a site of O next to Zn on a site of Ga", "symbol": "F_O–Zn_Ga(0)", "charge": 0, "series": ["Core-level shifts of F in β-Ga₂O₃", "Core-level shifts of Zn in β-Ga₂O₃", "Core-level shifts of the host's atoms around a guest on a site of O next to Zn on a site of Ga in β-Ga₂O₃"], "method": "Every value is calculated by DFT, and not measured, in the plane-wave PAW program VASP 6.6.1. The cell has 170 sites, on a lattice from r²SCAN in our DFT code, with one mean-value k-point, a cutoff of 410 eV, a finer grid for the density than usual and the PAW files F, Ga_d_GW, O and Zn. The start is the lowest state of this charge in an earlier search of many sites, shapes and spins, in r²SCAN and HSE06. Its relaxation is in the meta-GGA r²SCAN, as a closed shell. That state's bonds, charges and core levels are used to choose at most three atoms, within 5.5 Å of the defect. On that structure, r²SCAN, the screened hybrid HSE06 and the GGA PBEsol give each one's binding energy as the difference of two total energies (ΔSCF), without and with a whole core hole. Its electron leaves the cell, the valence electrons relax, and the atoms and the other core electrons are held. The hole has no spin, and there is no spin–orbit coupling. Such an energy holds a constant of the PAW file, so only its shift is given, from a reference in the same supercell. Our own code aligns each cell with the perfect one by its far atoms' core levels, and takes out the potential of a charged defect's images, as Kumagai and Oba's point charges (Phys. Rev. B 89, 195205) in the crystal's calculated static permittivity. Bader charges are from critic2, with the smooth valence density summed in the whole density's basins, so they can differ from all-electron ones. The warm-ups start from neutral atoms' density, which in a charged cell draws a harmless warning from VASP's mixer (BRMIX).", "definitions": "A positive shift is to a higher binding energy. It's that between two peaks of one sample, with one Fermi level, in the limit of few defects. A defect that moves the Fermi level also moves all the peaks together, which isn't counted. A charged defect's own potential is counted, with no screening by free carriers or by a nearby defect of the other sign. The initial-state part is from the Kohn–Sham core level in the ground state, and the screening part is the rest, which is negative where the electrons screen the hole better than at the reference. The final state is the one that an SCF with a closed shell reached, and there are no satellites, widths or intensities. Few atoms lie beside a dilute defect, so a shift doesn't show that its peak could be seen. A small v is a vacancy.", "lab_check": "This method missed its lab check, whose mark was a mean miss of 25%. On 36 shifts of a host's atom with one or two known bonds changed, r²SCAN's mean miss was 0.63 eV, or 56% of the measured shifts' mean size (59% in HSE06 and 52% in PBEsol). Of the 34 that were measured at 0.3 eV or more, it gave 33 the right sign and 1 almost no shift, but it gave the smaller shift of Si–H in silicon the wrong sign. All are lines of O, C, Si, Ge or As, so no metal's line was checked, and none was measured at a lone defect in a bulk crystal. They are of the same bond at a surface, at an interface or in a film, where its strain, screening and charge differ. Our shift was too large in 13 of the 14 where our defect was charged (mostly O–H), and too small in 15 of the 22 where it was neutral. On 6 shifts between two forms of a guest, mostly in heavily doped or implanted samples, r²SCAN's mean miss was 2.55 eV (89%), with every sign right. Most of that miss is from two shifts in SiO₂ between forms of opposite charge, which it made about 2.5 times too large.", "known_error": "In our tests in r²SCAN, a cell about twice as large moved 35 shifts at 16 charged defects by a mean 0.02 eV (1.5% of their mean size) and at most 0.08, and 12 shifts at 6 neutral ones by a mean 0.04 eV (6%) and at most 0.15, at a deep defect in silicon. A cutoff of 600 eV with harder PAW files for the light elements moved 20 shifts by a mean 0.01 eV (0.7%). Like atoms' core levels in the perfect cells differ by up to 0.04 eV, and mostly by under 0.01, so a shift of under 0.1 eV means little. Searching 61 defects again, with three times the random moves, found a lower state at 7 of their 183 stable charges (4%).", "lines": [{"line": "F 1s", "atom": "F1", "which": "the defect's own F", "neighbours_in_r²SCAN": "2 Ga at 2.06 Å, 1 Zn at 2.09 Å and 1 O at 2.57 Å", "Bader_charge_in_r²SCAN_e": -0.79, "against": "the line of F_O(+1) in the same crystal", "shift_eV": {"r²SCAN": -0.86, "HSE06": -0.89, "PBEsol": -0.82}, "agreement_between_methods": "The three methods agree on the sign. They span 0.07 eV, or 8% of their mean size.", "parts_in_r²SCAN_eV": {"initial_state": -0.86, "screening": 0.0}, "alignment_and_images_included_in_r²SCAN_eV": -0.34, "reference_sites_in_r²SCAN": [{"neighbours": "3 Ga at 1.93 to 2.18 Å", "Bader_charge_e": -0.79}]}, {"line": "Zn 2p", "atom": "Zn2", "which": "the defect's own Zn", "neighbours_in_r²SCAN": "3 O at 1.87 to 1.90 Å and 1 F at 2.09 Å", "Bader_charge_in_r²SCAN_e": 1.32, "against": "the line of Zn_Ga(-1) in the same crystal", "shift_eV": {"r²SCAN": 0.98, "HSE06": 1.01, "PBEsol": 0.98}, "agreement_between_methods": "The three methods agree on the sign. They span 0.03 eV, or 3% of their mean size.", "parts_in_r²SCAN_eV": {"initial_state": 1.22, "screening": -0.24}, "alignment_and_images_included_in_r²SCAN_eV": 0.29, "reference_sites_in_r²SCAN": [{"neighbours": "6 O at 2.00 to 2.21 Å", "Bader_charge_e": 1.38}]}, {"line": "O 1s", "atom": "O4", "which": "the O whose bonds the defect changes most, or one of several such, which is on or near a site of its own, 1.9 Å from the nearest part of the defect", "neighbours_in_r²SCAN": "2 Ga at 1.81 to 1.88 Å and 1 Zn at 1.87 Å", "Bader_charge_in_r²SCAN_e": -1.29, "against": "the line of O on the same kind of site in the perfect crystal", "shift_eV": {"r²SCAN": -0.54, "HSE06": -0.57, "PBEsol": -0.5}, "shift_from_the_mean_line_of_all_its_sites_eV": {"r²SCAN": -0.42, "HSE06": -0.44, "PBEsol": -0.39}, "agreement_between_methods": "The three methods agree on the sign. They span 0.07 eV, or 13% of their mean size.", "parts_in_r²SCAN_eV": {"initial_state": -0.54, "screening": 0.0}, "alignment_and_images_included_in_r²SCAN_eV": -0.04, "reference_sites_in_r²SCAN": [{"share": 0.33, "neighbours": "4 Ga at 1.87 to 2.08 Å", "Bader_charge_e": -1.31, "shift_from_the_mean_eV": 0.1}, {"is_this_atom's": true, "share": 0.33, "neighbours": "3 Ga at 1.84 to 1.94 Å", "Bader_charge_e": -1.3, "shift_from_the_mean_eV": 0.12}, {"share": 0.33, "neighbours": "3 Ga at 1.84 to 1.94 Å", "Bader_charge_e": -1.3, "shift_from_the_mean_eV": -0.22}]}], "structure_in_r²SCAN": {"shape": "One F lies on a 3-fold site of O, with 2 Ga at 2.06 Å, 1 Zn at 2.09 Å and 1 O at 2.57 Å. One Zn lies on a 4-fold site of Ga, with 3 O at 1.87 to 1.90 Å and 1 F at 2.09 Å. Those two atoms are 2.09 Å apart. The site of O that holds F is of kind 3 of 3, which has 3 Ga at 1.84 to 1.94 Å in the perfect crystal. The site of Ga that holds Zn is of kind 1 of 2, which has 4 O at 1.84 to 1.87 Å in the perfect crystal.", "largest_force_eV_per_Å": 0.03, "triplet_above_the_closed_shell_at_this_structure_and_k_point_eV": 3.55, "nearest_and_most_shifted_atoms": {"columns": "atom, x, y and z (Å from the defect's middle), Bader charge (e), and initial-state shift (eV; F 1s, Ga 2p, O 1s and Zn 2p) from its own site in the perfect crystal, or for one of the defect's own atoms from its reference", "rows": ["F1 0.269 0.000 1.011 -0.79 -0.86", "Zn2 -0.268 0.001 -1.011 +1.32 +1.22", "O3 -1.255 -1.592 -1.041 -1.29 -0.54", "O4 -1.255 1.593 -1.038 -1.29 -0.54", "O5 1.225 -0.002 -2.178 -1.29 -0.35", "Ga6 -0.105 -1.600 2.248 +2.01 +0.38", "Ga7 -0.108 1.599 2.250 +2.01 +0.38", "O8 -0.256 0.001 3.528 -1.30 +0.27", "O9 1.788 1.505 2.825 -1.31 +0.14", "O10 1.791 -1.503 2.827 -1.31 +0.14", "O11 -1.965 -1.517 1.818 -1.29 +0.17", "O12 -1.967 1.515 1.819 -1.29 +0.17", "O13 0.282 3.035 1.019 -1.30 +0.05", "O14 0.281 -3.037 1.018 -1.30 +0.05", "Ga15 -0.192 3.032 -0.768 +1.91 -0.19", "Ga16 -0.194 -3.033 -0.768 +1.91 -0.19"]}, "references": {"F_O(+1)": "One F lies on a 3-fold site of O, with 3 Ga at 1.93 to 2.18 Å. The site of O that holds F is of kind 3 of 3, which has 3 Ga at 1.84 to 1.94 Å in the perfect crystal.", "Zn_Ga(-1)": "One Zn lies on a 6-fold site of Ga, with 6 O at 2.00 to 2.21 Å. The site of Ga that holds Zn is of kind 2 of 2, which has 6 O at 1.94 to 2.07 Å in the perfect crystal."}, "primitive_cell_Å": ["0.0000 3.0398 0.0000", "-1.3888 0.0000 5.6410", "6.1283 -1.5199 0.0022"], "supercell_matrix": [[-2, -2, -1], [-4, 1, 0], [1, -1, -2]], "nearest_image_Å": 12.6}, "run_times": ["r²SCAN relaxation in VASP, with core levels and a triplet's single point, 3 runs (170 atoms): 1,305 to 1,948 s each on 16 vCPUs (AMD EPYC).", "r²SCAN relaxation of the perfect cell in VASP, with core levels (170 atoms): 1,010 s on 16 vCPUs (AMD EPYC).", "r²SCAN single point in VASP, and its Bader charges in critic2, 4 runs (170 atoms): 459 to 824 s each on 16 vCPUs (AMD EPYC, Intel Xeon).", "r²SCAN single points without a core hole and with each, in VASP, from a semilocal warm-up, 4 runs (170 atoms): 901 to 1,983 s each on 16 vCPUs (AMD EPYC).", "HSE06 single point without a core hole, in VASP, from a semilocal warm-up, 4 runs (170 atoms): 2,408 to 3,670 s each on 16 vCPUs (AMD EPYC, Intel Xeon).", "HSE06 single point with a core hole, in VASP, from a semilocal warm-up, 8 runs (170 atoms): 2,199 to 3,649 s each on 16 vCPUs (AMD EPYC, Intel Xeon).", "PBEsol single points without a core hole and with each, in VASP, from a semilocal warm-up, 4 runs (170 atoms): 577 to 1,363 s each on 16 vCPUs (AMD EPYC, Intel Xeon).", "PBEsol single point without a core hole, in VASP, from a semilocal warm-up (170 atoms): 371 s on 16 vCPUs (AMD EPYC)."]}